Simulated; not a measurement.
{"formula": "CaScMo2O8", "space_group": "I-4", "property": "band gap and magnetic moments under pressure", "method": {"name": "r²SCAN+U (U = 2.7 eV on Mo), from cells of slightly less and more volume with the shape and atoms relaxed, at 0 K", "program": "dft", "known_error": "In our tests of r²SCAN on nine mostly stiff crystals without moments, the gap's dE/d ln V was on average 1.0 eV from the measured one and its dE/dP 7 meV per GPa, though a soft crystal's error per GPa can be many times that, and those tests say nothing of a magnet's slopes."}, "notes": ["The remaining notes are on the crystal's structure and ground state.", "The gap in r²SCAN+U may be too narrow, but a U on Mo or W can also open a gap in a crystal that is really a metal.", "r²SCAN+U can choose the wrong magnetic order, or give one to a crystal that really has none.", "A U can give moments to a compound with one d electron that really has none, as it does the metal SrVO₃, and VO₂, whose ions really pair."], "caution": "Some of these results are doubtful; see the notes after them.", "structure": {"cell": {"a": 5.067, "c": 11.047}, "sites": [["Ca", "2a", 0, 0, 0], ["Sc", "2c", 0, 0.5, 0.25], ["Mo", "2b", 0, 0, 0.5], ["Mo", "2d", 0, 0.5, 0.75], ["O", "8g", 0.1648, 0.2445, 0.4123], ["O", "8g", 0.1895, 0.761, 0.8288]], "relaxed_in": "r²SCAN+U (U = 2.7 eV on Mo)", "starting_structure": "a calculated one from the Alexandria database"}, "values": {"gap_slope_with_pressure_meV_per_GPa": null, "gap_slope_with_log_volume_eV": null, "least_direct_gap_slope_with_log_volume_eV": null, "log_moment_slope_with_log_volume": null, "hydrostatic_bulk_modulus_GPa": null}, "ground_state": {"method": "r²SCAN+U", "program": "dft", "energy_above_hull_meV_per_atom": 64, "band_gap_eV": 1.47, "magnetic_order": "antiferromagnetic"}, "notes_on_the_results": {"notes": ["Under pressure the cell has a strain that costs next to nothing, so no slope is given.", "Its elastic constants didn't settle whether the structure is mechanically stable, and these results are for it with its symmetry kept."]}, "run_times": {"this_property": ["r²SCAN+U relaxation in a fixed cell, 7 runs (24 atoms, 144 k-points, spin-polarised): from 94 s (2 steps) to 4.5 min (7 steps) on 16 vCPUs (Intel Xeon), summing to 25 min."]}}